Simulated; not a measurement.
{"film": "amorphous In–Ga–Zn oxide (In:Ga:Zn = 1:1:2)", "defect": "one added H", "series": "Added H atoms in amorphous In–Ga–Zn oxide (In:Ga:Zn = 1:1:2), from site to site", "method": "Plane-wave PAW DFT in our DFT code, at the one k-point (¼, ¼, ¼) and at the film's own fixed lattice. r²SCAN found the structures, with the middle of a smooth cutoff at 330 eV in the searches and then at 540 eV. HSE06, DD-PBE0 and HISS are single points at those structures, at 510 eV. DD-PBE0 has 1/ε∞ = 0.28 of exact exchange, by the film's calculated ε∞, and HISS is a double range-separated hybrid. An even number of electrons was relaxed without spin, and then tested for a lower magnetic state in r²SCAN, but in the hybrids only at saddles with a narrow gap. \"HSE06, relaxed\" is no single point, but has each structure converged again in HSE06. At each charge DFT relaxed starting structures about the site, and for a full shell that stayed there a learned potential proposed more. The lowest form at the site was taken, which needn't be the lowest in the cell. Where hops were searched, it then settled, step by step, into any lower minimum that it reaches with its electrons kept, either over less than 0.2 eV or, if that minimum is no hop away, by a way no higher than its lowest hop. Values are for the settled form unless they say otherwise. H was searched throughout one sphere, of radius 3.5 Å about an O, so its forms lie at different places. At +1 it's a hydroxyl. At −1 it was searched as H⁻ on metal, and separately as a hydroxyl beside two electrons that metals trap within 4.2 Å of the H, and a level takes the lower of those in each method unless it says otherwise. That second search mostly began by drawing two metals together as the O between them made way. It had no learned potential, hops or settling, so how fast its form arises is unknown, and charge 0 wasn't started from it. A hop moves an O or H by over 1.5 Å to another site, or changes what an H is bonded to. It keeps any trapped electrons at every minimum and saddle on its way, and in r²SCAN has a barrier back of at least 0.15 eV. Its barrier is r²SCAN's highest saddle over the start, with no zero-point energy or correction for images. Where it has several, those within 0.1 eV of that one were tested too, and some lower ones, as where its prefactor is large. Its rate adds the waiting time over any of them that lengthens the wait by a quarter or more in some method. An untested one may still be the slowest. A rate is along that one way, and counts no time in any minimum but the start. A hop's end may fall further. A single hop may be undone, so these aren't the activation energies of diffusion. Climbing-image nudged elastic bands (NEBs) ran towards the likeliest neighbouring minima. A saddle was sought at each hump, and any that converged was relaxed down both sides, until saddles, or NEBs with no hump, joined the two ends, or a few rounds had run. The lowest hops found are given, with each sort of end in turn. Rates are from harmonic transition-state theory with quantum modes and no thermal expansion, times Skodje and Truhlar's tunnelling factor for a parabolic barrier. A prefactor is one saddle's rate divided by exp(−barrier/kT), so it includes the zero-point energy, which the barrier leaves out. Every method's rate has r²SCAN's prefactor, in which any other mode within 15 cm⁻¹ of zero counts as 15. The modes are the whole cell's, at the lower cutoff. Structures and charges are r²SCAN's. In, Ga and Zn count as bonded to O within 2.65, 2.35 and 2.5 Å, and to H within 2.45, 2.2 and 2.25. A bond to O is broken or made if it passes that by 0.15 Å on both sides. Coordinates are in Å from the O, the vacant site, the H or the middle of two H.", "film's_making": "The film is modelled by 8 cubic, periodic and stoichiometric cells of 162 atoms, with no surface and no hydrogen of their own. A learned potential cooled each from a melt, at 30 K/ps from 1,900 to 700 K, at no pressure. Most compositions were cooled more slowly, but those like this one then tend to crystallise. r²SCAN relaxed the cells to zero pressure, though a cube keeps a shear stress of about 1 GPa, and aged them: it put a vacancy (neutral, and +2) or a proton at each O, or a hydride beside each metal atom, relaxed, undid that and relaxed again, and kept any form that was over 0.04 eV lower with no O–O or metal–metal bond. A wider search can still find lower ones. A sputtered or ALD film isn't made so, and its structure may differ.", "known_errors": "At 34 sites r²SCAN's search was repeated with twice the effort and another seed. Of their 50 lowest barriers, 37 stayed within 0.05 eV. The rest moved by a median of 24%, and three several-fold, mostly as the defect began in another form. At the full cutoff and with opposite finite differences, 12 hops' r²SCAN prefactors moved by 0.08 of a decade (root mean square; 20%), but the harmonic approximation itself wasn't tested. Converged again in cells eight times as large, in r²SCAN at the lower cutoff, 61 barriers moved by 0.10 eV (root mean square; 12% of their mean), and most where the defect rearranges the film widely. Nine more had saddles whose filled level lay over r²SCAN's conduction edge or within 0.3 eV of it, and at least four of those ionised. Even with their electrons kept at the defect, the nine fell by 25% on average (17% in HSE06 at those structures), and two by over 75%. At the same structures, 31 r²SCAN barriers differed in VASP by 0.05 eV (root mean square; 6%). Against the RPA at the same structures, 36 barriers of defects with H were on average 12% lower in r²SCAN, and 7 to 8% in HSE06 and DD-PBE0, while HISS's scattered by 12%. For 24 of bare vacancies, the root mean square difference was 5% in HSE06 and DD-PBE0, 10% in r²SCAN and 14% in HISS. ", "lab_check": "We found no measurement of single hops in a film, or of H⁻'s, so only H⁺'s long-range diffusion was tested. For H⁺ in crystalline In₂O₃, HSE06's diffusivity at 450 °C was 6 times the measured one, within our bar of 30 times, but its activation energy was 44% (0.21 eV) too high, which misses our bar of 25%. In amorphous InGaZnO₄, HSE06's diffusivity (a geometric mean of eight cells) was off from four measured ones by a factor of 12 (from the logarithms' root mean square), within the bar of 30, being about 12 times too low at 100 °C and 19 times too high at 400. Its activation energy was 54% (0.44 eV) over the slope through those four, which misses the bar of 25%, and the other methods' were 46 to 68% over. The search was widened after the first comparison, in which HSE06 had a factor of 14 and 61%. The four are from one study, by way of a later paper's figure, of films rich in H whose ratio we took to be 1:1:1, and don't lie on one line: deuterium's slope up to 200 °C is 0.89 eV, and H's from 300 °C is 1.29. In crystalline ZnO, where we set no bar as measured slopes disagree, HSE06's diffusivity at 300 °C was about 85 times two measured ones, which traps may lower. Models of films' anneals and transistors' drift that were built on like calculations have missed their tests against measurements.", "cell": {"atoms": "In18 Ga18 Zn36 O90", "side_Å": 12.81, "film's_density_g/cm³": 5.67}, "site": "cell 1, site 73, an O that was chosen at random, apart from its cell's others", "charges": [{"charge": "+1", "start": {"hydrogen_is": "a hydroxyl", "hydrogen": [{"nearest_O_Å": 0.986, "next_O_Å": 1.75, "between_those_O_Å": 2.72, "nearest_O's_metals": "Zn at 1.97 Å (4 O), In at 2.13 Å (6 O)", "Bader_charge_e": 0.61}]}, "search": "18 relaxations at neighbouring places, 63 NEBs and 82 saddles", "hops": [{"hop": "the proton moves to another O", "saddles_on_the_way": 6, "H_moves_Å": [1.15], "film's_change": {"furthest_move": "Zn by 1.92 Å", "move_over_0.5_Å": "3 Zn, 9 O, 1 In and 1 Ga", "bonds_broken": "4 In–O, 1 Ga–O and 5 Zn–O", "bonds_made": "1 In–O, 1 Ga–O and 5 Zn–O"}, "saddle": {"its_unstable_mode_moves_most": "H", "hydrogen": [{"nearest_O_Å": 1.195, "next_O_Å": 1.25, "between_those_O_Å": 2.42, "nearest_O's_metals": "Zn at 1.98 Å (4 O), Zn at 2.06 Å (4 O), In at 2.25 Å (6 O)", "Bader_charge_e": 0.6}], "atoms_within_3.5_Å_of_the_moving_H_xyz": "H 0.00 0.00 0.00; O -0.42 0.55 -0.97; O 0.69 -0.74 0.74; Zn -0.43 -1.39 -1.66; In 2.35 0.39 0.29; Zn 0.03 -0.91 2.54; Zn 0.55 2.04 -1.87; In -2.60 0.94 -1.33; O 1.83 1.90 1.67; O -0.92 0.73 2.90; O -3.15 -0.32 0.43; Zn -2.53 1.06 1.67; O -1.05 -3.01 -0.65; O 0.98 -1.37 -2.92; O -2.43 -1.14 -2.08; O -2.46 2.43 0.28", "imaginary_wavenumber_cm⁻¹": 878}, "end": {"hydrogen_is": "a hydroxyl", "hydrogen": [{"nearest_O_Å": 0.988, "next_O_Å": 1.81, "between_those_O_Å": 2.69, "nearest_O's_metals": "Zn at 1.97 Å (4 O), In at 2.11 Å (5 O)", "Bader_charge_e": 0.6}]}, "end_over_the_start_eV": {"r²SCAN": 0.99, "HSE06": 1.1, "DD-PBE0": 1.12, "HISS": 1.24, "HSE06, relaxed": 1.08}, "barrier_eV": {"r²SCAN": 1.19, "HSE06": 1.29, "DD-PBE0": 1.33, "HISS": 1.48, "HSE06, relaxed": 1.28}, "barrier's_range_across_methods": {"eV": 0.28, "percent_of_their_mean": 22}, "repeats": [{"method": "Exact exchange with RPA correlation in our DFT code, on r²SCAN's orbitals, with a screening cutoff of 200 eV and at the same k-point and structures. The program warns of so coarse a mesh, but in one InGaZnO₄ cell a 2×2×2 one moved a level and two barriers by under 0.01 eV (about 1% of a barrier).", "barrier_eV": 1.27}], "zero-point_change_eV": -0.18, "rates": {"100 °C": {"prefactor_THz": 30000.0, "log10_of_the_rate_per_second": {"r²SCAN": 0.4, "HSE06": -0.9, "DD-PBE0": -1.4, "HISS": -3.5, "HSE06, relaxed": -0.8}, "range_in_decades": 3.8, "H's_rate_over_D's": 2.8}, "250 °C": {"prefactor_THz": 9300.0, "log10_of_the_rate_per_second": {"r²SCAN": 4.5, "HSE06": 3.6, "DD-PBE0": 3.2, "HISS": 1.7, "HSE06, relaxed": 3.6}, "range_in_decades": 2.7, "H's_rate_over_D's": 2.3}, "400 °C": {"prefactor_THz": 5100.0, "log10_of_the_rate_per_second": {"r²SCAN": 6.8, "HSE06": 6.1, "DD-PBE0": 5.8, "HISS": 4.7, "HSE06, relaxed": 6.1}, "range_in_decades": 2.1, "H's_rate_over_D's": 2.0}}, "notes": ["Its prefactor is unusually large, as the modes are much softer at the saddle. The harmonic rate may be too high, or another of its saddles may limit it."]}, {"hop": "the proton moves to another O", "saddles_on_the_way": 5, "H_moves_Å": [2.94], "film's_change": {"furthest_move": "Zn by 2.25 Å", "move_over_0.5_Å": "6 Zn, 9 O, 1 Ga and 1 In", "bonds_broken": "2 In–O, 2 Ga–O and 7 Zn–O", "bonds_made": "1 In–O and 9 Zn–O"}, "saddle": {"its_unstable_mode_moves_most": "H", "hydrogen": [{"nearest_O_Å": 0.97, "next_O_Å": 2.12, "between_those_O_Å": 2.69, "nearest_O's_metals": "Zn at 1.97 Å (4 O), In at 2.12 Å (5 O)", "Bader_charge_e": 0.57}], "atoms_within_3.5_Å_of_the_moving_H_xyz": "H 0.00 0.00 0.00; O -0.96 0.05 0.16; O 0.82 1.51 -1.24; O 1.39 -1.53 -0.82; Ga 0.82 2.14 0.50; Zn -1.26 -1.17 1.67; In -1.49 -1.24 -1.44; Zn 1.96 0.09 -1.80; O 0.72 1.41 2.20; O -0.84 2.95 0.61; O -1.94 -2.45 0.40; O 0.39 -1.37 2.86; O 2.97 -0.11 1.51; Ga 1.73 0.01 2.87", "imaginary_wavenumber_cm⁻¹": 183}, "end": {"hydrogen_is": "a hydroxyl", "hydrogen": [{"nearest_O_Å": 0.993, "next_O_Å": 1.67, "between_those_O_Å": 2.66, "nearest_O's_metals": "Zn at 2.05 Å (4 O), Zn at 2.16 Å (5 O), In at 2.21 Å (5 O)", "Bader_charge_e": 0.61}]}, "end_over_the_start_eV": {"r²SCAN": 0.87, "HSE06": 1.0, "DD-PBE0": 1.05, "HISS": 1.22, "HSE06, relaxed": 0.99}, "barrier_eV": {"r²SCAN": 1.25, "HSE06": 1.36, "DD-PBE0": 1.4, "HISS": 1.54, "HSE06, relaxed": 1.35}, "barrier's_range_across_methods": {"eV": 0.29, "percent_of_their_mean": 21}, "zero-point_change_eV": -0.1, "rates": {"100 °C": {"prefactor_THz": 7400.0, "log10_of_the_rate_per_second": {"r²SCAN": -1.0, "HSE06": -2.5, "DD-PBE0": -3.1, "HISS": -4.9, "HSE06, relaxed": -2.4}, "range_in_decades": 3.9, "H's_rate_over_D's": 1.0}, "250 °C": {"prefactor_THz": 5800.0, "log10_of_the_rate_per_second": {"r²SCAN": 3.7, "HSE06": 2.7, "DD-PBE0": 2.3, "HISS": 1.0, "HSE06, relaxed": 2.7}, "range_in_decades": 2.8, "H's_rate_over_D's": 1.0}, "400 °C": {"prefactor_THz": 5300.0, "log10_of_the_rate_per_second": {"r²SCAN": 6.4, "HSE06": 5.5, "DD-PBE0": 5.2, "HISS": 4.2, "HSE06, relaxed": 5.6}, "range_in_decades": 2.2, "H's_rate_over_D's": 1.0}}, "notes": ["Its prefactor is unusually large, as the modes are much softer at the saddle. The harmonic rate may be too high, or another of its saddles may limit it."]}, {"hop": "the proton moves to another O", "saddles_on_the_way": 7, "H_moves_Å": [3.06], "film's_change": {"furthest_move": "Zn by 2.05 Å", "move_over_0.5_Å": "7 Zn, 15 O, 1 Ga and 1 In", "bonds_broken": "2 In–O, 1 Ga–O and 9 Zn–O", "bonds_made": "1 In–O, 1 Ga–O and 8 Zn–O"}, "saddle": {"its_unstable_mode_moves_most": "H", "hydrogen": [{"nearest_O_Å": 1.181, "next_O_Å": 1.22, "between_those_O_Å": 2.38, "nearest_O's_metals": "Zn at 1.97 Å (3 O), Zn at 2.02 Å (4 O), In at 2.23 Å (6 O)", "Bader_charge_e": 0.62}], "atoms_within_3.5_Å_of_the_moving_H_xyz": "H 0.00 0.00 0.00; O -0.36 0.68 0.90; O 0.53 -0.84 -0.71; Zn -0.81 -1.13 1.53; Zn 1.76 0.55 -1.41; Zn -0.08 2.52 0.11; In 1.41 0.81 2.26; O 2.73 0.58 0.49; O 0.84 2.29 -1.55; Ga 0.34 -2.29 -1.78; O 0.41 -0.92 3.10; O -3.17 -0.77 0.11", "imaginary_wavenumber_cm⁻¹": 508}, "end": {"hydrogen_is": "a hydroxyl", "hydrogen": [{"nearest_O_Å": 0.998, "next_O_Å": 1.66, "between_those_O_Å": 2.65, "nearest_O's_metals": "Ga at 1.85 Å (4 O), Zn at 2.01 Å (4 O)", "Bader_charge_e": 0.63}]}, "end_over_the_start_eV": {"r²SCAN": 0.87, "HSE06": 0.96, "DD-PBE0": 0.99, "HISS": 1.08, "HSE06, relaxed": 0.95}, "barrier_eV": {"r²SCAN": 1.26, "HSE06": 1.38, "DD-PBE0": 1.43, "HISS": 1.58, "HSE06, relaxed": 1.38}, "barrier's_range_across_methods": {"eV": 0.32, "percent_of_their_mean": 23}, "zero-point_change_eV": -0.2, "other_saddles_that_slow_it": [{"over_r²SCAN's_highest_eV": {"r²SCAN": -0.06, "HSE06": -0.09, "DD-PBE0": -0.11, "HISS": -0.22}, "imaginary_wavenumber_cm⁻¹": 451, "zero-point_change_eV": -0.09, "prefactor_THz": {"100 °C": 3500.0, "250 °C": 2800.0, "400 °C": 2600.0}}], "rates": {"100 °C": {"prefactor_THz": 110000.0, "log10_of_the_rate_per_second": {"r²SCAN": -0.7, "HSE06": -2.1, "DD-PBE0": -2.5, "HISS": -4.3, "HSE06, relaxed": -2.1}, "range_in_decades": 3.6, "H's_rate_over_D's": 1.9}, "250 °C": {"prefactor_THz": 29000.0, "log10_of_the_rate_per_second": {"r²SCAN": 3.8, "HSE06": 2.7, "DD-PBE0": 2.4, "HISS": 1.2, "HSE06, relaxed": 2.8}, "range_in_decades": 2.6, "H's_rate_over_D's": 1.7}, "400 °C": {"prefactor_THz": 15000.0, "log10_of_the_rate_per_second": {"r²SCAN": 6.3, "HSE06": 5.5, "DD-PBE0": 5.2, "HISS": 4.3, "HSE06, relaxed": 5.5}, "range_in_decades": 2.0, "H's_rate_over_D's": 1.6}}, "notes": ["Its prefactor is unusually large, as the modes are much softer at the saddle. The harmonic rate may be too high.", "Its rates, and H's over D's (in r²SCAN), count the other saddle given too, while the barrier and the prefactor beside them are those of r²SCAN's highest alone. A height over it is from single points at both saddles, as the search left them, with spin tested only at a narrow gap. Relaxed HSE06 takes HSE06's."]}]}, {"charge": "−1", "start": {"hydrogen_is": "H on metal", "hydrogen": [{"nearest_O_Å": 2.502, "its_metals": "Zn at 1.68 Å (3 O), In at 1.97 Å (4 O)", "Bader_charge_e": -0.45}]}, "search": "22 relaxations at neighbouring places, 17 NEBs and 20 saddles", "ionising": "It can give electrons to the conduction band, as it becomes a hydroxyl. In r²SCAN the lowest such way found has its top 0.93 eV over the start. That is only an upper bound, and has no rate, since the band lies well over its true edge at this k-point.", "hops": [{"hop": "H moves among the metals", "saddles_on_the_way": 1, "H_moves_Å": [3.33], "film's_change": {"furthest_move": "O by 0.62 Å", "move_over_0.5_Å": "2 O and 1 Zn", "bonds_broken": "1 In–O, 1 Ga–O and 1 Zn–O", "bonds_made": "1 Ga–O and 2 Zn–O"}, "saddle": {"its_unstable_mode_moves_most": "H", "hydrogen": [{"nearest_O_Å": 2.279, "its_metals": "In at 1.79 Å (4 O)", "Bader_charge_e": -0.38}], "atoms_within_3.5_Å_of_the_moving_H_xyz": "H 0.00 0.00 0.00; In 0.03 -1.38 -1.14; O 1.20 0.85 1.74; O -1.72 -0.19 -1.62; Zn 1.44 -1.12 1.57; O 1.87 -1.80 -0.16; In -0.93 2.00 -1.75; Zn -2.86 -0.33 -0.10; Ga 1.43 2.48 0.84; O 1.30 2.50 -0.99; O -1.47 2.85 0.08; O 0.14 -2.49 2.07; Zn -0.09 0.96 3.16; O 0.35 1.10 -3.20; Zn 2.15 1.20 -2.47", "imaginary_wavenumber_cm⁻¹": 256}, "end": {"hydrogen_is": "H on metal", "hydrogen": [{"nearest_O_Å": 2.567, "its_metals": "Zn at 1.77 Å (5 O), In at 1.78 Å (4 O)", "Bader_charge_e": -0.4}]}, "end_over_the_start_eV": {"r²SCAN": -0.14, "HSE06": -0.07, "DD-PBE0": -0.04, "HISS": 0.07, "HSE06, relaxed": -0.07}, "barrier_eV": {"r²SCAN": 0.67, "HSE06": 0.67, "DD-PBE0": 0.66, "HISS": 0.67, "HSE06, relaxed": 0.67}, "barrier's_range_across_methods": {"eV": 0.01, "percent_of_their_mean": 1}, "repeats": [{"method": "Exact exchange with RPA correlation in our DFT code, on r²SCAN's orbitals, with a screening cutoff of 200 eV and at the same k-point and structures. The program warns of so coarse a mesh, but in one InGaZnO₄ cell a 2×2×2 one moved a level and two barriers by under 0.01 eV (about 1% of a barrier).", "barrier_eV": 0.66}], "zero-point_change_eV": -0.03, "rates": {"100 °C": {"prefactor_THz": 27.0, "log10_of_the_rate_per_second": {"r²SCAN": 4.4, "HSE06": 4.4, "DD-PBE0": 4.4, "HISS": 4.3, "HSE06, relaxed": 4.4}, "range_in_decades": 0.1, "H's_rate_over_D's": 1.5}, "250 °C": {"prefactor_THz": 25.0, "log10_of_the_rate_per_second": {"r²SCAN": 6.9, "HSE06": 7.0, "DD-PBE0": 7.0, "HISS": 6.9, "HSE06, relaxed": 6.9}, "range_in_decades": 0.1, "H's_rate_over_D's": 1.4}, "400 °C": {"prefactor_THz": 24.0, "log10_of_the_rate_per_second": {"r²SCAN": 8.4, "HSE06": 8.4, "DD-PBE0": 8.4, "HISS": 8.3, "HSE06, relaxed": 8.4}, "range_in_decades": 0.1, "H's_rate_over_D's": 1.4}}}, {"hop": "H moves among the metals", "saddles_on_the_way": 2, "H_moves_Å": [2.59], "film's_change": {"furthest_move": "O by 0.90 Å", "move_over_0.5_Å": "4 O and 1 Zn", "bonds_broken": "3 Zn–O", "bonds_made": "1 In–O and 2 Zn–O"}, "saddle": {"its_unstable_mode_moves_most": "H", "hydrogen": [{"nearest_O_Å": 2.336, "its_metals": "Zn at 1.65 Å (3 O)", "Bader_charge_e": -0.43}], "atoms_within_3.5_Å_of_the_moving_H_xyz": "H 0.00 0.00 0.00; Zn 0.85 1.10 0.89; Zn -1.28 0.17 -1.87; O -1.97 1.16 -0.45; Zn 0.41 -1.86 1.49; In -1.95 0.39 1.59; O -1.66 -1.67 0.99; O 1.11 -0.27 2.37; O 1.75 -2.04 0.14; O 2.29 1.38 -0.37; Zn 2.84 -0.50 -0.31; O -0.02 2.86 1.24; Zn -1.18 3.06 -0.36; O -0.02 0.45 -3.31; O -1.88 -1.68 -2.25", "imaginary_wavenumber_cm⁻¹": 148}, "end": {"hydrogen_is": "H on metal", "hydrogen": [{"nearest_O_Å": 2.271, "its_metals": "Zn at 1.68 Å (3 O), In at 1.81 Å (5 O), Zn at 2.23 Å (4 O)", "Bader_charge_e": -0.41}]}, "end_over_the_start_eV": {"r²SCAN": 0.5, "HSE06": 0.45, "DD-PBE0": 0.43, "HISS": 0.36, "HSE06, relaxed": 0.45}, "barrier_eV": {"r²SCAN": 0.71, "HSE06": 0.7, "DD-PBE0": 0.69, "HISS": 0.62, "HSE06, relaxed": 0.7}, "barrier's_range_across_methods": {"eV": 0.09, "percent_of_their_mean": 13}, "zero-point_change_eV": 0.02, "rates": {"100 °C": {"prefactor_THz": 0.47, "log10_of_the_rate_per_second": {"r²SCAN": 2.1, "HSE06": 2.2, "DD-PBE0": 2.3, "HISS": 3.3, "HSE06, relaxed": 2.2}, "range_in_decades": 1.2, "H's_rate_over_D's": 1.3}, "250 °C": {"prefactor_THz": 0.5, "log10_of_the_rate_per_second": {"r²SCAN": 4.9, "HSE06": 5.0, "DD-PBE0": 5.1, "HISS": 5.7, "HSE06, relaxed": 4.9}, "range_in_decades": 0.9, "H's_rate_over_D's": 1.2}, "400 °C": {"prefactor_THz": 0.52, "log10_of_the_rate_per_second": {"r²SCAN": 6.4, "HSE06": 6.5, "DD-PBE0": 6.5, "HISS": 7.1, "HSE06, relaxed": 6.4}, "range_in_decades": 0.7, "H's_rate_over_D's": 1.1}}}]}], "note_on_the_runs": "A run of rough relaxations has up to four, with the time of all and the steps of the longest.", "run_times": ["rough r²SCAN relaxations of a search, in our DFT code, 11 runs (163 atoms): 148 to 507 s each on 8 vCPUs (AMD EPYC).", "rough r²SCAN bands, with their saddles and descents, in our DFT code, 80 runs (163 atoms): 116 to 1,980 s each on 8 vCPUs (AMD EPYC).", "r²SCAN saddle search and single point, in our DFT code, 6 runs (163 atoms): 205 to 308 s each on 8 vCPUs (AMD EPYC).", "single points in HSE06, DD-PBE0, HISS, with the search for lower states, in our DFT code, 10 runs (163 atoms): 36 to 53 s each on one H200.", "HSE06 saddle search and single point, in our DFT code, 5 runs (163 atoms): 27 to 41 s each on one H200.", "r²SCAN relaxation and single point, in our DFT code, 5 runs (163 atoms): 166 to 300 s each on 8 vCPUs (AMD EPYC).", "HSE06 relaxation and single point, in our DFT code, 5 runs (163 atoms): 21 to 37 s each on one H200.", "the whole cell's rough r²SCAN force constants, by finite differences, in our DFT code, 7 runs (163 atoms): 157 to 202 s each on one H200.", "single point with r²SCAN, then the RPA, in our DFT code, 4 runs (163 atoms): 84 to 93 s each on one H200.", "the whole cell's rough r²SCAN force constants, by finite differences, in our DFT code (163 atoms): 214 s on one H100.", "single points in r²SCAN, HSE06, DD-PBE0, HISS, with the search for lower states, in our DFT code, 2 runs (163 atoms): 47 to 48 s each on one H100."]}